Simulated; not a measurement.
{"formula": "Cu5AgZn2", "space_group": "Amm2", "property": "electric field gradients and quadrupole couplings", "method": {"name": "r²SCAN", "program": "dft", "known_error": "In our tests on 74 crystals, 83 quadrupole couplings of various elements lay typically 10% from the measured ones, and within 25% four times in five, though small ones can be far off."}, "notes": ["The gradients are for atoms at rest. Vzz is the tensor's principal value of largest size. A coupling is the size of eQVzz/h, for the isotope's tabulated quadrupole moment Q (Stone, IAEA, INDC(NDS)-0833, 2021). A site's number counts its element's sites in the structure's order."], "caution": "Some of these results are doubtful; see the notes after them.", "structure": {"cell": {"a": 4.256, "b": 5.232, "c": 9.117}, "sites": [["Cu", "2a", 0, 0, 0], ["Cu", "4d", 0, 0.2431, 0.2554], ["Cu", "4e", 0.5, 0.2465, 0.9173], ["Ag", "2b", 0.5, 0, 0.6678], ["Zn", "2a", 0, 0, 0.4948], ["Zn", "2b", 0.5, 0, 0.1671]], "relaxed_in": "r²SCAN", "starting_structure": "a calculated one from the Open Quantum Materials Database"}, "values": {"sites": {"Cu1": {"Vzz_1e21_V_per_m2": 0.82, "asymmetry": 0.45, "Vzz_axis": "along b (towards a neighbouring Zn)", "isotope": "63Cu", "quadrupole_coupling_size_MHz": 4.39, "highest_NQR_line_MHz": 2.27}, "Cu2": {"Vzz_1e21_V_per_m2": 0.9, "asymmetry": 0.69, "Vzz_axis": "towards a neighbouring Zn", "isotope": "63Cu", "quadrupole_coupling_size_MHz": 4.78, "highest_NQR_line_MHz": 2.57}, "Cu3": {"Vzz_1e21_V_per_m2": 0.93, "asymmetry": 0.73, "Vzz_axis": "towards a neighbouring Zn", "isotope": "63Cu", "quadrupole_coupling_size_MHz": 4.94, "highest_NQR_line_MHz": 2.68}, "Ag": {"Vzz_1e21_V_per_m2": -1.75, "asymmetry": 0.22}, "Zn1": {"Vzz_1e21_V_per_m2": 0.32, "asymmetry": 0.11, "isotope": "67Zn", "quadrupole_coupling_size_MHz": 0.945, "highest_NQR_line_MHz": 0.283}, "Zn2": {"Vzz_1e21_V_per_m2": -0.47, "asymmetry": 0.56, "isotope": "67Zn", "quadrupole_coupling_size_MHz": 1.38, "highest_NQR_line_MHz": 0.394}}}, "ground_state": {"method": "r²SCAN", "program": "dft", "energy_above_hull_meV_per_atom": 54, "magnetic_order": "none"}, "notes_on_the_results": {"notes": ["At Cu1, a coarser mesh of k-points changes the gradient by 8%.", "At Cu2, a coarser mesh of k-points changes the gradient by 8%.", "At Cu3, a coarser mesh of k-points changes the gradient by 9%.", "By Löwdin's projections, Cu1's d orbitals hold 9.81 electrons, and dxy + dx²−y² − (dxz + dyz)/2 − dz² is 0.00, with z along the axis of Vzz; Cu2's d orbitals hold 9.82 electrons, and dxy + dx²−y² − (dxz + dyz)/2 − dz² is 0.00, with z along the axis of Vzz; Cu3's d orbitals hold 9.82 electrons, and dxy + dx²−y² − (dxz + dyz)/2 − dz² is 0.00, with z along the axis of Vzz. These counts move charge from anions to cations, so they compare only between sites with like neighbours, and to about 0.03 electron. A positive imbalance makes Vzz more positive, but uneven p orbitals, which aren't counted, often outweigh it.", "At Ag, Zn1 and Zn2, a coarser mesh of k-points may change the gradient by up to a quarter, or by 0.04 × 10²¹ V/m² where it is small."]}, "run_times": {"this_property": ["r²SCAN single point with electric field gradients, 2 runs (8 atoms): 33 s (1,872 k-points) and 64 s (4,032 k-points) on 16 vCPUs (AMD EPYC).", "r²SCAN single point (8 atoms, 864 k-points): 75 s on 4 vCPUs (AMD EPYC).", "Together these used 31 vCPU-minutes."]}}